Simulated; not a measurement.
{"formula": "BaSrCa2Sb2O", "space_group": "I4mm", "property": "refractive index and optical absorption", "method": {"name": "r²SCAN+rVV10 by independent particles, moved to HSE06's gap, without excitons, local fields, phonons or spin–orbit coupling", "program": "dft", "known_error": "In our tests on 54 crystals with direct gaps over 1.2 eV, it missed the refractive index measured below the gap by 3% on average, while Abbe numbers were about a quarter too high, and absorption near the edge was often only half the measured."}, "notes": ["If p, d or f levels of Sb form a band edge, spin–orbit coupling mixes them, which can shrink the spread between polarisations.", "The onsets share the error of HSE06's gap. In our tests on 150 semiconductors to which it gave 1 to 4 eV, HSE06 missed the measured gap by 0.3 eV on average, and was up to about 1 eV too narrow in ionic ones.", "Coordinates of k are in the reciprocal axes of the conventional cell.", "The remaining notes are on the crystal's structure and ground state.", "Without spin–orbit coupling, a narrow gap in r²SCAN+rVV10 of a compound of Sb, Te, Hg or Tl can be too wide as well as too narrow.", "With spin–orbit coupling a gap in r²SCAN+rVV10 is usually too narrow, so it needn't be nearer the real one than the gap without."], "caution": "Some of these results are doubtful; see the notes after them.", "values": {"refractive_index_at_long_wavelengths": 2.77, "electronic_permittivity": 7.69, "refractive_index_at_589_nm": 3.12, "refractive_index_at_589_nm_by_polarisation": {"across c": 3.12, "along c": 3.13}, "birefringence_at_long_wavelengths": 0.132, "birefringence_at_589_nm": 0.005, "abbe_number": null, "onset_of_direct_absorption_at_1_per_μm_eV": 1.22, "onset_above_band_gap_eV": 0.02, "onset_of_direct_absorption_at_10_per_μm_eV": 2.6, "direct_absorption_at_589_nm_per_μm": 6.6, "efficiency_of_an_ideal_solar_cell_0.5_μm_thick_by_direct_absorption_percent": 32.1}, "structure": {"cell": {"a": 4.823, "c": 17.336}, "sites": [["Ba", "2a", 0, 0, 0], ["Sr", "2a", 0, 0, 0.3303], ["Ca", "4b", 0, 0.5, 0.1719], ["Sb", "2a", 0, 0, 0.5415], ["Sb", "2a", 0, 0, 0.8003], ["O", "2a", 0, 0, 0.1794]], "relaxed_in": "r²SCAN+rVV10", "starting_structure": "a calculated one from the Open Quantum Materials Database"}, "ground_state": {"method": "r²SCAN+rVV10", "program": "dft", "energy_above_hull_meV_per_atom": 4, "magnetic_order": "none"}, "notes_on_the_results": {"notes": ["Every transition is moved up by 0.27 eV, which makes the least direct gap 1.20 eV, as in HSE06. That is also its band gap.", "The transition across r²SCAN+rVV10's least direct gap, at the zone-boundary point k = (0, 0, 1), is allowed: its Kane energy 2|p|²/m is 3.56 eV, as a mean over polarisations (5.3 across c and 0.00 along c). That is summed over the 2 transitions within about 0.03 eV of the lowest.", "Some polarisation reaches 1 per μm at 1.21 eV, and at 2.15 eV all of them do, a spread of 0.94 eV. By axis, it is first reached at 1.21 eV across c and 2.15 eV along c.", "Up to 8 eV, the mean ε₂, smoothed, has peaks of 12 at 3.1 eV and 8.7 at 5.1 eV.", "Light of 589 nm lies above the direct gap, so the index there is the real part of a complex one, which we haven't tested and which can change fast with the wavelength. The mean index rises by 0.3490 from 656 to 486 nm, for an Abbe number of 6.1, which doesn't count, since the crystal absorbs at or near those wavelengths.", "Sunlight (AM1.5G) offers 39.8 mA/cm² above the band gap of 1.20 eV, of which a film 500 nm thick on a mirror, with no reflection at its front, absorbs 38.3. With only the radiative loss of a perfect absorber with that gap, a film's efficiency would be 32.1%.", "Spin–orbit coupling, which is left out, narrows the least direct gap by 0.22 eV, and may move the onsets by as much. The absorption at 589 nm could then be much stronger."]}, "run_times": {"this_property": ["HSE06 single point (7 atoms, 72 k-points): 14 s on 16 vCPUs (AMD EPYC).", "r²SCAN+rVV10 single point with independent-particle optics, 2 runs (7 atoms, 100 k-points): 25 s (1 k-point for the optics, 32 empty bands) and 2.6 min (57 empty bands) on 4 vCPUs (AMD EPYC).", "Together these used 16 vCPU-minutes."]}}